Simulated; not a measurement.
{"formula": "RbBr", "space_group": "Fm-3m", "property": "the gap and the moments in a hybrid functional", "method": {"name": "a hybrid functional, starting from the crystal as relaxed in r²SCAN+rVV10", "program": "dft", "settings": {"hybrid": "PBE0"}, "run_in": "PBE0", "as_run": ["The DFT code calculated the crystal as relaxed in r²SCAN+rVV10, with no atom moved, in PBE0, which has 25% exact exchange at every range, with the rest of exchange and correlation from PBE."], "in_general": "Bands and any moments are made self-consistent in the hybrid from the ground state's magnetic order, with atoms held and without spin–orbit coupling. The less a crystal screens, the more exact exchange it needs. In our tests against 125 nonmagnetic solids' measured gaps, HSE06 was mostly nearer where PBE0 gave under 5 eV, which averaged 0.5 too wide. PBE0 was nearer above. Beyond 6.5 eV both fell short. The DFT code gives the levels and the moments, and our own scripts find the band edges among them."}, "notes": ["The DFT code calculated the crystal as relaxed in r²SCAN+rVV10, with no atom moved, in PBE0, which has 25% exact exchange at every range, with the rest of exchange and correlation from PBE."], "values": {"band_gap_by_PBE0_in_eV": 6.25}, "structure": {"cell": {"a": 6.847}, "sites": [["Rb", "4a", 0, 0, 0], ["Br", "4b", 0.5, 0.5, 0.5]], "relaxed_in": "r²SCAN+rVV10", "starting_structure": "a measured one from the Crystallography Open Database"}, "notes_on_the_results": {"notes": ["Band gap (PBE0): 6.25 eV, direct, at Γ. r²SCAN+rVV10's own gap is 4.86 eV, and direct."]}, "run_times": {"this_calculation": ["PBE0 single point (2 atoms, 4×4×4 k-mesh): 2 s on 16 vCPUs (Intel Xeon)."]}}